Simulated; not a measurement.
{"formula": "Cu2SiTe4", "space_group": "I-42m", "property": "electric field gradients and quadrupole couplings", "method": {"name": "r²SCAN+rVV10", "program": "dft", "known_error": "In our tests on 74 crystals, 83 quadrupole couplings of various elements lay typically 10% from the measured ones, and within 25% four times in five, though small ones can be far off."}, "notes": ["The gradients are for atoms at rest. Vzz is the tensor's principal value of largest size. A coupling is the size of eQVzz/h, for the isotope's tabulated quadrupole moment Q (Stone, IAEA, INDC(NDS)-0833, 2021).", "Spin–orbit coupling is left out, which can move the gradients at and beside Te. In our tests it moved some heavy elements' by next to nothing, and Bi's in Bi₂Se₃ by over half."], "caution": "Some of these results are doubtful; see the notes after them.", "structure": {"cell": {"a": 5.863, "c": 10.984}, "sites": [["Cu", "4d", 0, 0.5, 0.25], ["Si", "2a", 0, 0, 0], ["Te", "8i", 0.2381, 0.2381, 0.3803]], "relaxed_in": "r²SCAN+rVV10", "starting_structure": "a calculated one from the Alexandria database"}, "values": {"sites": {"Cu": {"Vzz_1e21_V_per_m2": 0.05, "asymmetry": 0.0, "Vzz_axis": "along c", "isotope": "63Cu", "quadrupole_coupling_size_MHz": 0.252, "highest_NQR_line_MHz": 0.126}, "Si": {"Vzz_1e21_V_per_m2": 0.07, "asymmetry": 0.0}, "Te": {"Vzz_1e21_V_per_m2": 33.0, "asymmetry": 0.05}}}, "ground_state": {"method": "r²SCAN+rVV10", "program": "dft", "energy_above_hull_meV_per_atom": 48, "magnetic_order": "none"}, "notes_on_the_results": {"notes": ["By Löwdin's projections, Cu's d orbitals hold 9.73 electrons, and dxy + dx²−y² − (dxz + dyz)/2 − dz² is −0.01, with z along the axis of Vzz. These counts move charge from anions to cations, so they compare only between sites with like neighbours, and to about 0.03 electron. A positive imbalance makes Vzz more positive, but uneven p orbitals, which aren't counted, often outweigh it.", "At Si and Te, a coarser mesh of k-points may change the gradient by up to a quarter, or by 0.04 × 10²¹ V/m² where it is small.", "The remaining notes are on the crystal's structure and ground state.", "Spin–orbit coupling takes the ground state's density of states at the Fermi level from 0.59 to 0.46 per eV per atom."]}, "run_times": {"this_property": ["r²SCAN+rVV10 single point with electric field gradients, 2 runs (7 atoms): 11 s (972 k-points) and 19 s (2,000 k-points) on 16 vCPUs (AMD EPYC).", "r²SCAN+rVV10 single point (7 atoms, 432 k-points): 39 s on 4 vCPUs (Intel Xeon).", "Together these used 11 vCPU-minutes."]}}